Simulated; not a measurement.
{"series": "The resistance of grain boundaries in Co (fcc): symmetric tilt about [-111]", "what_changes": "the tilt angle, which is 0° on (110). A member keeps its usual name, which may be another description of the same boundary.", "about": "These values are gathered from the members' own records, and the series may have further members that aren't given here. A pair of members is compared in the methods that have both. The methods disagree on it if two put it in opposite orders, each by more than any stated margin, and it's otherwise too close to tell if one is within that margin. Signs are counted likewise. A percentage is null where the mean size is within the margin. Agreement between methods doesn't show that they're right.", "quantities": [{"quantity": "the specific resistance at 300 K, in fΩ m²", "methods_and_checks": ["The resistance leaves out the perfect crystals' ballistic one. In a magnet each spin's resistance is found alone, and the two are combined in parallel. This method missed its lab check. As a share of what measured polycrystals show for each boundary crossed, which is itself uncertain by up to twofold, the median resistance of clean coincidence boundaries was about 90% in Al, 20% in Cu and 20% in Ni. Against less certain measurements it was about 50% in Au and 80% in Mo. Aluminium's coherent twin resisted 9 times as much as in its one measurement, in each of two programs. Earlier studies by this method missed too, as real boundaries in bulk metals resisted more than the calculated ones."], "members": [{"member": "Σ13 (431)[-111] symmetric tilt boundary, at 27.8°"}, {"member": "Σ7 (321)[-111] symmetric tilt boundary, at 38.2°"}, {"member": "Σ3 (112)[1-10] symmetric tilt boundary, at 60°"}]}]}